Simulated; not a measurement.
{"formula": "LiSiB6", "space_group": "Cmce", "property": "lattice thermal conductivity", "of": {"temperature_K": 600}, "method": {"name": "the phonons' Boltzmann equation with three-phonon, four-phonon and isotope scattering, and wave-like tunnelling between branches, on forces from r²SCAN", "program": "The DFT code, phono3py 4.13 and FourPhonon 1.3, with our own scripts for the force constants", "known_error": "Our test against measurement left out runs that failed such a check."}, "notes": ["The crystal is taken as perfectly ordered, and any mixing of its elements on one kind of site, as in a solid solution, would usually lower the conductivity, and greatly if their masses differ widely.", "Wavevectors q are in the reciprocal axes of the conventional cell. After ≡ comes the shortest equivalent one.", "The remaining notes are on the crystal's structure and ground state.", "The gap in r²SCAN is typically 20 to 30% too narrow, by our tests."], "caution": "Some of these results are doubtful; see the notes after them.", "structure": {"cell": {"a": 6.102, "b": 10.983, "c": 8.411}, "sites": [["Li", "8f", 0, 0.1738, 0.1603], ["Si", "8f", 0, 0.1658, 0.8798], ["B", "8f", 0, 0.1007, 0.6506], ["B", "8f", 0, 0.152, 0.4439], ["B", "16g", 0.1591, 0.0393, 0.3344], ["B", "16g", 0.2344, 0.0793, 0.5315]], "relaxed_in": "r²SCAN", "starting_structure": "a calculated one from the Materials Project"}, "values": {"conductivity_W_per_m_K": null}, "ground_state": {"method": "r²SCAN", "program": "dft", "energy_above_hull_meV_per_atom": 0, "magnetic_order": "none"}, "notes_on_the_results": {"notes": ["The conductivity isn't settled, since the mesh of phonons is too coarse for it.", "The solution itself came to 5.47 W/(m K), as a mean over directions. That and the figures below may be far off, and count as no values. The force constants were fitted to the forces in 46 randomly displaced supercells, with Born charges found by perturbation theory with r²SCAN.", "By direction, the solution came to 6.39 W/(m K) along a, 3.86 along b and 6.16 along c. These values by direction aren't settled, since the mesh of phonons is too coarse for them.", "The heat capacity is 3.89 MJ/(m³ K). In displacements as large as classical thermal motion's, the cubic forces are 18% of the harmonic ones. The strongest bonds set that figure, which says little of a loosely held atom. Over all the modes, most of which carry little heat, the phonons' widths are on average 6.3% of their frequencies. Four-phonon collisions make 19% of the scattering of those that carry the heat.", "Half of the heat is carried by phonons below 150 cm⁻¹, and nine tenths below 439, in a spectrum that reaches 989. Half is carried by free paths of over 21 nm, in modes that hold 0.27% of the heat capacity. Half is carried by phonons that are faster than 7.3 km/s, and half by those that live longer than 2.7 ps. These medians follow whichever modes still carry the heat, so more scattering can raise them.", "By frequency, in steps of 100 cm⁻¹ from zero, the shares of the heat are 34, 26, 22, 4, 8 and 2%, with 4% above 600. By branch, counted from the lowest at each wavevector, the first 6 carry 32, 13, 5, 7, 3 and 2%, and the other 90 together 37%.", "These are the 8 modes with the largest shares of the heat on this mesh of 150 wavevectors, each with its number of equivalent wavevectors, its frequency, speed and lifetime, and their joint share: branch 1 at q = (1/5, 0, 0), ×2, 80 cm⁻¹, 7.3 km/s, 28 ps, 13.8%; branch 4 at q = (0, 1/3, 1/5), ×4, 150 cm⁻¹, 11 km/s, 4.7 ps, 7.1%; branch 1 at q = (1/5, 0, 1/5), ×4, 98 cm⁻¹, 7.3 km/s, 8.5 ps, 6.5%; branch 1 at q = (0, 1/3, 0), ×2, 69 cm⁻¹, 6.3 km/s, 12 ps, 4.1%; branch 2 at q = (0, 0, 1/5), ×2, 67 cm⁻¹, 8.1 km/s, 7.2 ps, 2.8%; branch 9 at q = (0, 0, 2/5), ×2, 217 cm⁻¹, 12 km/s, 3.5 ps, 2.5%; branch 2 at q = (1/5, 0, 0), ×2, 92 cm⁻¹, 8.0 km/s, 4.1 ps, 2.4%; branch 1 at q = (1/5, 1/3, 0), ×4, 115 cm⁻¹, 7.4 km/s, 3.0 ps, 2.3%. The modes nearest Γ also stand for the longer waves that the mesh misses, so their shares, and those of the lowest frequencies, depend on the mesh. The four-phonon rates are sampled at random, so the lifetime and share of a mode that is scattered mostly that way can be far off.", "It would be 52% higher without four-phonon scattering, 3% higher with one isotope of each element, and the same by relaxation times, which treat every collision as resisting the flow. The rise without four-phonon scattering is more than those collisions' share suggests, partly since it rests on modes with little other scattering, which are sampled coarsely. Tunnelling between modes gives 17% of it, or 0.92 W/(m K), which is left out of the shares of the heat above. Our own correction for the longest sound waves, which phono3py's mesh samples poorly, gives 18% of the conductivity. In grains of 100 nm, whose walls scatter every phonon, it is 4.21 W/(m K), or 77% as much. That includes 0.92 W/(m K) of tunnelling, which was calculated again with the walls' scattering added to the modes' widths. Of the heat in those grains, tunnelling aside, half is carried below 201 cm⁻¹ and nine tenths below 476, and the lowest three branches carry 39%. Tunnelling isn't calculated again for the mean values without four-phonon scattering and with one isotope of each element, but is held at 0.92 W/(m K).", "By the fitted force constants, the lowest optical mode at Γ is 145 cm⁻¹, moving the atoms mostly along a, with 97% of its kinetic energy on Li; and the lowest mode of the waves that double the cell, at the zone-boundary point q = (1, 0, 0) ≡ (0, 1, 0), is 134 cm⁻¹, moving the atoms mostly along a, with 97% of its kinetic energy on Li. A mode can be low because its atoms are heavy, so these shares needn't show which atom is held most loosely.", "At 600 K its phonons are strongly damped. Heat then also shifts their frequencies, which is left out, and can change the value by a third or more.", "A separate calculation of its harmonic spectrum, by frozen waves, found no imaginary mode at its own wavevectors."]}, "run_times": {"this_property": ["Drawing of randomly displaced supercells: 3 s on 4 vCPUs (Intel Xeon).", "r²SCAN single point, 50 runs: from 9 s (96 atoms, 2×2×2 k-mesh) to 33 s (160 atoms, 2×2×2 k-mesh) on 16 vCPUs (AMD EPYC), summing to 13 min.", "r²SCAN DFPT permittivity and Born charges with their ground state (32 atoms, 72 k-points, further k-points of its own for the field's response): 27 s on 16 vCPUs (AMD EPYC).", "phono3py and FourPhonon, phonon Boltzmann transport with three-phonon scattering and randomly sampled four-phonon processes, after a fit of force constants to given forces (32 atoms, 150 three-phonon q-points): 6.5 min on 16 vCPUs (Intel Xeon).", "Together these used 5.3 vCPU-hours."]}}